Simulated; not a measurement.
{"formula": "Ag3Bi3TiSe8", "space_group": "R-3m", "property": "electronic permittivity and Born charges", "method": {"name": "HSE06 perturbation theory, with the ions held, on the structure from r²SCAN+rVV10", "program": "dft", "known_error": "In our tests of HSE06 on 19 crystals without moments, the electronic permittivity was typically 2% from the measured one, and at worst 35% too low."}, "notes": ["The indices and the reflectance, at normal incidence, hold well below the gap and above the vibrations, and the polarisability is by Clausius and Mossotti's relation. A single permittivity is a mean over directions, and the single index and the reflectance follow from the mean electronic permittivity. The principal indices are listed lowest first, and the birefringence is their spread.", "Tensors have x along a and y in the plane of a and b, and a Born tensor is that of the atom at its site's listed position, with a row for each direction of the field. An element's sites are numbered in the structure's order.", "The structure's stability wasn't tested in HSE06.", "The values leave out spin–orbit coupling.", "The remaining notes are on the crystal's structure and ground state.", "r²SCAN+rVV10 puts Cu's and Ag's filled d levels too high, so such a compound's gap is typically 0.6 to 1.1 eV too narrow, and can close.", "With spin–orbit coupling a gap in r²SCAN+rVV10 is usually too narrow, so it needn't be nearer the real one than the gap without."], "caution": "Some of these results are doubtful; see the notes after them.", "values": {"electronic_permittivity": 17.1, "refractive_index": 4.13, "principal_refractive_indices": [3.411, 4.449, 4.449], "birefringence": 1.038, "reflectance_below_the_gap": 0.372, "electronic_polarisability_Å3_per_formula_unit": 75.9, "electronic_permittivity_tensor": [[19.8, 0, 0], [0, 19.8, 0], [0, 0, 11.6]], "born_charges_e": [{"site": "Ag", "mean": 2.08, "tensor": [[1.92, 0, 0], [0, 1.88, 0.16], [0, 0.1, 2.43]]}, {"site": "Bi", "mean": 5.76, "tensor": [[8.87, 0, 0], [0, 5.92, 1.06], [0, 0.9, 2.5]]}, {"site": "Ti", "mean": 6.28, "tensor": [[8.48, 0, 0], [0, 8.48, 0], [0, 0, 1.86]]}, {"site": "Se1", "mean": -3.84, "tensor": [[-4.24, 0, 0], [0, -4.24, 0], [0, 0, -3.05]]}, {"site": "Se2", "mean": -3.69, "tensor": [[-4.92, 0.46, 0.39], [0.46, -4.38, -0.23], [0.32, -0.19, -1.76]]}]}, "structure": {"cell": {"a": 8.149, "c": 19.68}, "sites": [["Ag", "9d", 0.5, 0, 0.5], ["Bi", "9e", 0.5, 0, 0], ["Ti", "3a", 0, 0, 0], ["Se", "6c", 0, 0, 0.2435], ["Se", "18h", 0.15, 0.85, 0.0784]], "relaxed_in": "r²SCAN+rVV10", "starting_structure": "a calculated one from the Alexandria database"}, "ground_state": {"method": "r²SCAN+rVV10", "program": "dft", "energy_above_hull_meV_per_atom": 38, "magnetic_order": "none"}, "notes_on_the_results": {"notes": ["The DFT code puts the error of ε∞ from its k-points at 0.61, or 3.6% of its mean, which is within the 5% that we allow.", "Where the gap without exact exchange is narrow or closed, as it is here, HSE06's electronic permittivity can be far off. In our test on PbS, as HSE06 relaxed it, it was 24% too low."]}, "run_times": {"this_property": ["HSE06 single point (15 atoms, 3×3×3 k-mesh): 13 s on 16 vCPUs (AMD EPYC).", "HSE06 DFPT permittivity and Born charges with their ground state (15 atoms, 3×3×3 k-mesh, 8×8×8 k-mesh for the field's response in a reduced basis, 2×2×2 k-mesh for the exact exchange in that response): 34 min on 32 vCPUs (Intel Xeon).", "Together these used 18 vCPU-hours."]}}